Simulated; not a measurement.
{"formula": "LuB2", "space_group": "P6/mmm", "property": "relaxed structure and ground state", "method": {"name": "MS2", "program": "VASP 6.6.1", "in_general": "The crystal is relaxed with density functional theory in VASP, a plane-wave PAW code, using MS2, a meta-GGA functional, with spin. DFT starts from a learned potential's guess (PET-MAD or PET-OMat) where that lies near the starting structure, and from the starting structure too where the guess goes far. A few collinear magnetic orders are tried wherever a moment survives, and the relaxation keeps the starting symmetry unless such an order lowers it. All this is at 0 K, for perfectly ordered crystals, without zero-point energy, spin–orbit coupling, a Hubbard U or long-range dispersion forces. VASP gives the energies, forces and stresses, and our own optimiser moves the atoms and the cell, with the stress corrected for the finite cutoff. In our tests, runs on one structure settled in states up to 0.17 eV per atom apart, and volumes were up to 8% too small."}, "values": {"volume_Å3_per_atom": 10.98, "density_g_per_cm3": 9.91, "formation_energy_eV_per_atom": -0.701, "band_gap_eV": 0.0, "magnetic_order": "none"}, "structure": {"cell": {"a": 3.206, "c": 3.702}, "sites": [["Lu", "1a", 0, 0, 0], ["B", "2d", "1/3", "2/3", 0.5]], "relaxed_in": "MS2", "starting_structure": "a measured one from the Crystallography Open Database", "before_relaxation": {"space_group": "P6/mmm", "cell": {"a": 3.244, "c": 3.706}, "sites": [["Lu", "1a", 0, 0, 0], ["B", "2d", "1/3", "2/3", 0.5]]}}, "measured": ["Measured at an unlisted temperature: a = 3.244 Å and c = 3.706 Å (High Temperatures-High Pressures 22, 453, 1990; COD 1510749). The relaxed volume is 2.4% smaller."], "notes_on_the_results": {"notes": ["Relaxed LuB₂: space group P6/mmm, 3 atoms in the primitive cell, 10.98 Å³ per atom, 9.91 g/cm³", "Neighbours: Lu has 12 B at 2.62 Å and 6 Lu at 3.21 Å. B has 3 B at 1.85 Å and 6 Lu at 2.62 Å.", "Formation energy: −0.701 eV per atom, from hcp Lu (space group P6_3/mmc) and α-rhombohedral B (space group R-3m).", "Magnetism: no moments. No lower state came from starting with parallel spins.", "Band gap (MS2): none, so it is a metal. The density of states at the Fermi level, averaged over about 0.1 eV, is 0.29 per eV per atom."]}, "run_times": {"this_calculation": ["VASP, MS2 single point, 3 runs (3 atoms, light settings): from 38 s (180 k-points, spin-polarised) to 89 s (900 k-points, spin-polarised) on 4 vCPUs (AMD EPYC), summing to 2.8 min.", "The learned potential PET-OMat, finite-difference Hessian to precondition DFT's relaxation, 2 runs (3 atoms): 7 to 11 s each on 4 vCPUs (AMD EPYC).", "VASP, MS2 relaxation (3 atoms, 648 k-points, 3 steps): 2.1 min on 4 vCPUs (AMD EPYC).", "VASP, MS2 relaxation (3 atoms, 4,335 k-points, 3 steps): 3.6 min on 16 vCPUs (AMD EPYC).", "VASP, MS2 single point with band energies (3 atoms, 1,584 k-points, bands at 248 k-points): 2.5 min on 4 vCPUs (Intel Xeon).", "Together these used 89 vCPU-minutes."]}}